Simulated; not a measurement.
{"formula": "K2Ca3I8", "space_group": "C2/m", "property": "Bader charges", "method": {"name": "r²SCAN+rVV10, with Bader's analysis of the density", "program": "our DFT code", "known_error": "In our tests on over 100 crystals, our DFT code's and VASP's mean charges of an element differed by 0.01 e in the median, and by about 0.3 e at most, in perchlorates, where our DFT code's match a calculation with all the electrons."}, "notes": ["A Bader charge is not an oxidation state: in a salt it's usually smaller, and in an alloy it also counts how the atoms share the space.", "Our own script averages the atoms' charges, and gives any maximum of the density on a bond between two like atoms of a non-metal or metalloid to those atoms.", "The values leave out spin–orbit coupling.", "The remaining notes are on the crystal's structure and ground state.", "The gap of a halide in r²SCAN+rVV10 is typically 25 to 35% too narrow, by our tests.", "With spin–orbit coupling a gap in r²SCAN+rVV10 is usually too narrow, so it needn't be nearer the real one than the gap without."], "structure": {"cell": {"a": 17.023, "b": 9.048, "c": 7.846, "beta": 107.82}, "sites": [["K", "4i", 0.2589, 0, 0.836], ["Ca", "2a", 0, 0, 0], ["Ca", "4h", 0, 0.2593, 0.5], ["I", "4i", 0.1078, 0, 0.4054], ["I", "4i", 0.3834, 0, 0.561], ["I", "8j", 0.1081, 0.2409, 0.9009]], "relaxed_in": "r²SCAN+rVV10", "starting_structure": "a calculated one from the Alexandria database"}, "values": {"mean_charges_e": {"K": 0.84, "Ca": 1.53, "I": -0.78}, "mean_basin_volumes_Å3": {"K": 22.9, "Ca": 14.6, "I": 55.8}}, "ground_state": {"method": "r²SCAN+rVV10", "program": "our DFT code", "energy_above_hull_meV_per_atom": 30, "magnetic_order": "none"}, "notes_on_the_results": {"notes": ["The basins leave out 7% of the cell, where the density is under 0.001 electrons per bohr³."]}, "run_times": {"this_property": ["Our DFT code, r²SCAN+rVV10 single point with Bader charges (13 atoms, 64 k-points): 22 s on 16 vCPUs (Intel Xeon)."]}}